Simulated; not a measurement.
{"compound": "Se2Cl2", "formula": "Cl2Se2", "g_per_mol": 228.8, "smiles": "Cl[Se][Se]Cl", "crystal": "The start is a measured structure (Kniep et al., 1983, Zeitschrift fuer Naturforschung, Teil B. Anorganische Chemie, Organische Chemie (33,1978-41,1986) 38 1; COD 7222751). As it's used here, it's in P2_1/c and is made of molecules, with 4 Cl2Se2 in a primitive cell.", "method": "Plane-wave PAW DFT in VASP 6.6.1, at 520 eV, without spin–orbit coupling. rev-vdW-DF2 relaxed the crystal, with its cell and in its starting symmetry unless a mode at Γ proved clearly unstable, and the free molecule. r²SCAN-D4, r²SCAN+rVV10 and, in all but the dearest crystals, PBE0-D4 are single points on those structures. The compound is taken to stay this crystal and to evaporate whole: melting, other crystal forms, the loss of a ligand and decomposition weren't calculated, so a value doesn't show that it can be sublimed. Each molecule is in a cube that keeps it over 9 Å from its images, with a dipole correction. The crystal's k-mesh is 3×2×2 for its energies, in a primitive cell of 4.8×7.1×13.6 Å. PBE0's exact exchange is cut off at 7 Å in both phases. No larger or smaller molecule was tried in the vapour. Every method shares rev-vdW-DF2's harmonic vibrations. The crystal has no thermal expansion or disorder, which overstates the entropy of sublimation and the pressure. The gas is ideal, with one conformer and any mirror image. Above its melting point the real pressure is the liquid's, which is lower. The vibrations come from finite differences, of 0.007 Å in the gas and 0.007 Å in the crystal, in a cell of 96 atoms at one k-point, with Phonopy and no dipole–dipole correction. Imaginary modes count as real, and none as under 8 cm⁻¹. By our own approximation, each group that can turn has a weak further spring, so that its entropy tends to a free rotor's and doesn't grow without limit.", "known_errors": ["In a check against measurements, rev-vdW-DF2 met our marks for enthalpies and temperatures, but missed our mark for changes between like compounds. They're mostly halides, carbonyls, cyclopentadienyls and β-diketonates, with no amide or alkoxide. Some vibrations, single points and gases' shapes were redone after its first scores.", "On 69 measured crystals the enthalpy's mean error was 13% in rev-vdW-DF2, 13% in r²SCAN-D4, 19% in r²SCAN+rVV10 and 11% in PBE0-D4, with biases of +8%, +3%, +17% and +3%. Part of that is the measurements', as two of one compound differ by 13% on average, in the 39 that have several. In rev-vdW-DF2 the change between 92 like pairs was off by 14 kJ/mol (81% of its mean size), with the right sign in 40 of the 53 changes of 10 kJ/mol or more.", "On 29, the kelvins at which a measured pressure is reached were off by 8%, 12%, 8% and 12%, in that order of methods, and the pressures by a mean 1.0, 1.6, 1.0 and 1.7 powers of ten. For the 16 metal-organics, hypothetical packings included, log10 of the calculated pressure over the measured one averaged +1.2, +1.9, +0.1 and +2.4, and 9 M(acac)3's entropies of sublimation were 12 to 20% too high, which r²SCAN+rVV10's high enthalpies offset.", "Hypothetical packings were off by 24% in 25 enthalpies and 15% in 6 temperatures, in rev-vdW-DF2. The worst temperature, ZrBr4's, was off by -44%.", "A second DFT program, our DFT code, repeated 44 early crystals' static energies on the same structures. It differed by a mean 1.5% in r²SCAN+rVV10, but was always lower in rev-vdW-DF2: by 4 to 7% for compounds with carbon, and by up to 18% for halides.", "In small crystals, 680 eV (six tested) or finer grids (five) moved the static energies by 0.6% at most. Another 3 Å on the least vacuum and the mesh's least repeat (eleven) moved them by up to 0.3%, or 2% in SbI3. A larger cell for the vibrations moved six crystals' entropies by up to 1.6%, and their lowest optical modes by up to 7%, but in 39 whose first cell had forces of over 0.04 eV/Å it moved the entropy by up to 6%, and in 17 of those a low mode by 10 to 58%. ", "For a random 30 early molecules of over 35 atoms, a longer search of the gas's shapes, from another seed, gained at most 0.6 kJ/mol (0.3% of the static energy). "], "spin": {"net_unpaired_electrons": "0", "about": "No other spin of the crystal's own molecule was calculated."}, "sublimation": [{"change": "Se2Cl2, crystal → Se2Cl2, gas", "static_energy_kJ_per_mol": {"rev-vdW-DF2": 76.4, "r²SCAN-D4": 62.6, "r²SCAN+rVV10": 70.3, "PBE0-D4": 70.0, "range": "13.8 kJ/mol, 20% of their mean size"}, "enthalpy_at_298_K_kJ_per_mol": {"rev-vdW-DF2": 71.6, "r²SCAN-D4": 57.8, "r²SCAN+rVV10": 65.5, "PBE0-D4": 65.2, "range": "13.8 kJ/mol, 21% of their mean size"}, "entropy_at_298_K_and_1_bar_J_per_mol_K": 184, "zero_point_change_kJ_per_mol": -1.7}], "vapour_pressure_over_the_crystal": {"°C": [-25, 25, 75], "log10_Pa": {"rev-vdW-DF2": [-0.5, 2.1, 3.9], "r²SCAN-D4": [2.4, 4.5, 5.9], "r²SCAN+rVV10": [0.8, 3.1, 4.8], "PBE0-D4": [0.9, 3.2, 4.8], "range": [2.9, 2.4, 2.0]}, "K_at_which_it_is_133_Pa_(1_Torr)": {"rev-vdW-DF2": 299, "r²SCAN-D4": 242, "r²SCAN+rVV10": 274, "PBE0-D4": 273, "range": "57 K, 21% of their mean size"}}, "parts_of_the_first_static_energy_kJ_per_mol": {"parting_the_rigid_molecules_in_rev-vdW-DF2": 83.0, "their_relaxing_in_the_gas_in_rev-vdW-DF2": -6.6, "the_D4_term_of_r²SCAN-D4": 32.3, "the_D4_term_of_PBE0-D4": 73.4}, "in_rev-vdW-DF2": {"mean_bonds_Å": {"measured": {"Se–Cl": 2.205, "Se–Se": 2.232}, "relaxed_crystal": {"Se–Cl": 2.305, "Se–Se": 2.251}, "gas": {"Se–Cl": 2.237, "Se–Se": 2.238}}, "crystal": {"density_g_per_cm3": 3.314, "short_contacts_between_molecules_Å": {"Se···Cl": 3.02, "Cl···Cl": 3.43, "Se···Se": 3.7}, "lowest_optical_modes_at_Γ_cm-1": "20 27 33 36 41 47 48 56 56 57 65 66", "space_group": "P2_1/c", "hall_symbol": "-P 2ybc", "cell_Å_and_degrees": [7.115, 13.554, 4.769, 90.0, 94.331, 90.0], "fractional_sites": "Se 0.3890 0.1401 0.0953; Se 0.2056 0.0403 0.8139; Cl 0.6680 0.1464 0.8809; Cl 0.0544 0.1456 0.4905"}, "gas": {"Se2Cl2": {"search": "The learned potential OrbMol-v2 relaxed 16 shaken starts, with any groups turned, and no other isomer tried. DFT relaxed the shape that it has in the crystal's start, and the potential's lowest. They ended within 0.3 kJ/mol.", "dipole_D": 1.84, "symmetry_within_0.3_Å": {"symmetry_number": 2, "is_chiral": true}, "lowest_modes_cm-1": "72 121 134 300 331 344", "structure_Å": "Se 1.161 -0.108 -0.344; Se -1.029 -0.570 -0.307; Cl 1.396 2.116 -0.379; Cl -1.690 -0.605 1.830"}}}, "doubts": ["Some of these results are doubtful; see the notes after them."], "notes_on_the_results": {"doubts": ["In the relaxed crystal Se–Cl is over 4% from the measured length, so the spin, the functional or the measured structure may be wrong."]}, "run_times": ["r²SCAN single point on a molecule, to choose its spin, in VASP (4 atoms): 54 s on 16 vCPUs (AMD EPYC).", "rev-vdW-DF2 relaxation of a crystal and its cell in VASP (16 atoms): 180 s on 16 vCPUs (AMD EPYC).", "rev-vdW-DF2 force constants of a crystal by finite differences in VASP (96 atoms): 3,372 s on 16 vCPUs (Intel Xeon).", "phonons and free energies from the force constants, in Phonopy (16 atoms): 2 s on 4 vCPUs (AMD EPYC).", "single points on a crystal, up to r²SCAN+rVV10, in VASP (16 atoms): 73 s on 16 vCPUs (AMD EPYC).", "single points on a crystal, up to PBE0, in VASP (16 atoms): 344 s on 16 vCPUs (AMD EPYC).", "rev-vdW-DF2 single point on a molecule in its crystal's shape, in VASP (4 atoms): 56 s on 16 vCPUs (AMD EPYC).", "a search of a molecule's shapes, with the learned potential OrbMol-v2 (4 atoms): 12 s on 8 vCPUs (AMD EPYC).", "rev-vdW-DF2 relaxation of a molecule in VASP, 2 runs (4 atoms): 161 to 169 s each on 16 vCPUs (Intel Xeon).", "rev-vdW-DF2 force constants of a molecule by finite differences in VASP (4 atoms): 328 s on 16 vCPUs (AMD EPYC).", "single points on a molecule, up to r²SCAN+rVV10, in VASP (4 atoms): 107 s on 16 vCPUs (Intel Xeon).", "single points on a molecule, up to PBE0, in VASP (4 atoms): 62 s on 16 vCPUs (Intel Xeon)."]}